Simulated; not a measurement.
{"formula": "CaZn2N2", "space_group": "P-3m1", "property": "Bader charges", "method": {"name": "r²SCAN, with Bader's analysis of the density", "program": "our DFT code", "known_error": "In our tests on over 100 crystals, our DFT code's and VASP's mean charges of an element differed by 0.01 e in the median, and by about 0.3 e at most, in perchlorates, where our DFT code's match a calculation with all the electrons."}, "notes": ["A Bader charge is not an oxidation state: in a salt it's usually smaller, and in an alloy it also counts how the atoms share the space.", "Our own script averages the atoms' charges, and gives any maximum of the density on a bond between two like atoms of a non-metal or metalloid to those atoms.", "The remaining notes are on the crystal's structure and ground state.", "The gap in r²SCAN is typically 20 to 30% too narrow, by our tests."], "structure": {"cell": {"a": 3.44, "c": 5.977}, "sites": [["Ca", "1a", 0, 0, 0], ["Zn", "2d", "1/3", "2/3", 0.3617], ["N", "2d", "1/3", "2/3", 0.7387]], "relaxed_in": "r²SCAN", "starting_structure": "a calculated one from the Materials Project"}, "values": {"mean_charges_e": {"Ca": 1.45, "Zn": 0.93, "N": -1.66}, "mean_basin_volumes_Å3": {"Ca": 11.5, "Zn": 10.8, "N": 14.1}}, "ground_state": {"method": "r²SCAN", "program": "our DFT code", "energy_above_hull_meV_per_atom": 0, "magnetic_order": "none"}, "run_times": {"this_property": ["Our DFT code, r²SCAN single point with Bader charges (5 atoms, 847 k-points): 5 s on 4 vCPUs (AMD EPYC)."]}}